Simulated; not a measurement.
{"material": "amorphous Al₀.₆Sc₀.₄O₀.₉₁N₀.₃₉ on monolayer WSe₂", "family": "amorphous insulators on monolayer channels", "design": {"channel": "WSe2", "host": "Al", "guest": "Sc", "share": 0.4, "nitrogen": 0.3}, "what": "one cell of amorphous Al₀.₆Sc₀.₄O₀.₉₁N₀.₃₉", "formula": "Al31Sc21N20O48", "method": "Quenched from the melt with the learned potential PET-MAD, which also gave the vibrations, and relaxed with its cell in r²SCAN (our DFT code). The gap with vibrations is from one snapshot, so its difference from the gap at rest is noisy. A gap is at Γ. It passes over one filled level for every 20 anions, and up to as many empty ones that are spread over fewer than ten atoms. Our DFT code is version 0.2.0, and VASP is version 6.6.1, in our patched build r10. PET-MAD gives forces in two ways, as the gradient of its energy and by a quicker direct prediction, which needn't agree with it. This cell was quenched with the gradient, and the glasses in the method's own check against measurements with the direct forces. The optical permittivity is from r²SCAN in VASP.", "check_against_measurements": {"summary": "This method failed its check, against 20 barriers for holes by photoemission on MoS₂ and WS₂ of one or more layers. A change of insulator was 1.31 eV off (root mean square), where 0.5 was allowed and predicting no change gives 1.28. The values were 1.0 eV off, and the worst, one each of TiO₂ and ZnO, 2.5 eV. Three changes of channel on silica were 0.95 eV off, against 0.57. Six conduction edges by internal photoemission were from 0.4 eV too low to 1.4 eV too high. These figures are from before hydrogen was tethered to the anions in the melt. The channel's gap, which the barrier for electrons subtracts, is unchecked, as are the density, the permittivity and the bonds.", "properties": {}}, "caveats": ["By our own rule, a cell is partly crystallised if its cations' strongest Bragg peak is over half a perfect crystal's. Glassy ones have 0.15 to 0.4 of it, and some lie between.", "The hybrid's gaps of these glasses can miss those of real films by about 2 eV either way. Silica's is 9.9 eV against a measured 8.9 (Afanas'ev and Stesmans, 2000)."], "quench_ps": 13.8, "partly_crystallised": false, "density_g_cm3": 3.274, "optical_permittivity_zz": 3.913, "gap_ev": {"r2scan": 3.494, "hse06": 4.348, "dielectric_dependent_pbe0": 5.13, "dielectric_dependent_pbe0_with_vibrations": 4.859}, "cations": {"Al": {"anions_around": 4.129, "median_bond_angstrom": 1.826}, "Sc": {"anions_around": 5.476, "median_bond_angstrom": 2.13}}, "largest_force_left_ev_angstrom": 0.032, "structure_from_learned_potential": {"lattice_angstrom": [[11.265, 0.0, 0.0], [0.0, 11.265, 0.0], [0.0, 0.0, 11.265]], "sites_fractional": [["Sc", 0.1789, 0.077, 0.9267], ["Al", 0.2551, 0.3289, 0.6717], ["Sc", 0.1679, 0.3539, 0.9429], ["Al", 0.8206, 0.9834, 0.6239], ["Sc", 0.1614, 0.6141, 0.7558], ["O", 0.4764, 0.5061, 0.8708], ["O", 0.3061, 0.5046, 0.0686], ["O", 0.3094, 0.6184, 0.6409], ["O", 0.1937, 0.1874, 0.6529], ["Al", 0.1798, 0.891, 0.1163], ["N", 0.9494, 0.7419, 0.8482], ["Al", 0.0243, 0.6675, 0.9996], ["O", 0.3951, 0.2941, 0.7475], ["N", 0.2932, 0.229, 0.9727], ["Sc", 0.1604, 0.472, 0.209], ["Al", 0.7674, 0.7048, 0.3627], ["O", 0.9708, 0.0182, 0.3154], ["Al", 0.9945, 0.7194, 0.2211], ["N", 0.5241, 0.4816, 0.6159], ["Al", 0.2852, 0.6586, 0.0347], ["N", 0.1104, 0.1961, 0.4008], ["N", 0.0159, 0.8274, 0.0851], ["N", 0.6168, 0.6608, 0.4062], ["Sc", 0.5171, 0.8331, 0.4643], ["O", 0.3274, 0.8512, 0.5073], ["N", 0.3296, 0.0462, 0.794], ["Sc", 0.4674, 0.6682, 0.7724], ["O", 0.384, 0.1493, 0.47], ["Sc", 0.587, 0.3969, 0.2294], ["N", 0.0449, 0.4741, 0.3707], ["O", 0.2725, 0.9191, 0.9909], ["O", 0.6138, 0.2161, 0.5497], ["Al", 0.3498, 0.2874, 0.3994], ["O", 0.2418, 0.9409, 0.2638], ["O", 0.8491, 0.9815, 0.9706], ["O", 0.7773, 0.0501, 0.4853], ["N", 0.1584, 0.4267, 0.7664], ["O", 0.3521, 0.5933, 0.3466], ["Al", 0.4651, 0.498, 0.0336], ["Sc", 0.8529, 0.4377, 0.3711], ["O", 0.8074, 0.8533, 0.3677], ["Sc", 0.9122, 0.1248, 0.838], ["Sc", 0.4644, 0.9612, 0.2264], ["Al", 0.2821, 0.7737, 0.6285], ["Al", 0.1131, 0.3527, 0.4535], ["Sc", 0.9818, 0.8899, 0.4395], ["Al", 0.7308, 0.9902, 0.3432], ["Al", 0.5336, 0.0933, 0.4948], ["Sc", 0.9319, 0.0163, 0.1407], ["O", 0.7358, 0.4268, 0.9761], ["O", 0.8584, 0.2595, 0.3901], ["O", 0.3842, 0.1186, 0.1896], ["O", 0.7547, 0.0335, 0.1908], ["Al", 0.4991, 0.6493, 0.2882], ["O", 0.7357, 0.4128, 0.5098], ["N", 0.5713, 0.994, 0.3736], ["Al", 0.4053, 0.1743, 0.8607], ["Al", 0.0621, 0.151, 0.5732], ["O", 0.8921, 0.3667, 0.7815], ["O", 0.5501, 0.1511, 0.9243], ["O", 0.7645, 0.4205, 0.2175], ["N", 0.0627, 0.7422, 0.3724], ["Al", 0.0492, 0.9079, 0.6889], ["Al", 0.5554, 0.7895, 0.9974], ["O", 0.012, 0.3245, 0.5737], ["Al", 0.9686, 0.1762, 0.3236], ["Al", 0.3781, 0.2538, 0.1107], ["N", 0.7745, 0.5967, 0.7463], ["O", 0.1191, 0.047, 0.1043], ["O", 0.9423, 0.199, 0.171], ["O", 0.0338, 0.2229, 0.9251], ["Sc", 0.2731, 0.7735, 0.3306], ["O", 0.0672, 0.6055, 0.1436], ["Sc", 0.3768, 0.5227, 0.5046], ["O", 0.6421, 0.3418, 0.7972], ["Al", 0.5821, 0.9022, 0.7136], ["Al", 0.3633, 0.9084, 0.8665], ["N", 0.2678, 0.3789, 0.5119], ["Sc", 0.8013, 0.2258, 0.5518], ["Sc", 0.3028, 0.0466, 0.6103], ["O", 0.7158, 0.9737, 0.7362], ["O", 0.3308, 0.7863, 0.7757], ["Al", 0.9069, 0.6979, 0.6897], ["O", 0.5218, 0.8697, 0.8603], ["Al", 0.8077, 0.6698, 0.8889], ["Al", 0.0096, 0.418, 0.6968], ["O", 0.7733, 0.201, 0.974], ["Al", 0.0135, 0.6105, 0.4594], ["N", 0.516, 0.338, 0.0736], ["Al", 0.9657, 0.8821, 0.928], ["O", 0.012, 0.5781, 0.6325], ["O", 0.8895, 0.5827, 0.996], ["N", 0.5567, 0.5626, 0.161], ["O", 0.2909, 0.3107, 0.2489], ["Al", 0.5059, 0.4041, 0.7563], ["O", 0.1672, 0.6468, 0.9301], ["O", 0.1336, 0.7755, 0.6662], ["Al", 0.5878, 0.366, 0.5194], ["O", 0.5667, 0.9158, 0.0848], ["O", 0.4933, 0.3656, 0.3907], ["O", 0.1132, 0.9924, 0.5665], ["N", 0.9116, 0.8463, 0.6127], ["Sc", 0.21, 0.1117, 0.2512], ["O", 0.245, 0.7476, 0.1521], ["N", 0.4468, 0.7999, 0.2968], ["Al", 0.6363, 0.289, 0.9553], ["O", 0.4298, 0.6956, 0.9821], ["O", 0.6877, 0.7093, 0.9795], ["Al", 0.7646, 0.4438, 0.817], ["O", 0.8521, 0.6165, 0.4667], ["Sc", 0.6662, 0.6056, 0.5799], ["O", 0.8426, 0.6625, 0.2305], ["Sc", 0.6852, 0.0412, 0.0205], ["O", 0.4967, 0.9904, 0.61], ["Sc", 0.745, 0.5686, 0.1064], ["Sc", 0.9092, 0.3133, 0.0457], ["N", 0.9156, 0.1194, 0.6547], ["O", 0.0729, 0.3858, 0.087], ["N", 0.5663, 0.752, 0.6451], ["N", 0.0463, 0.9848, 0.8329]]}, "structure_after_r2scan": {"lattice_angstrom": [[11.17, 0.089, 0.063], [0.089, 11.571, 0.076], [0.063, 0.076, 11.101]], "sites_fractional": [["Sc", 0.1807, 0.0776, 0.9275], ["Al", 0.2558, 0.3251, 0.6709], ["Sc", 0.1593, 0.3442, 0.9361], ["Al", 0.8223, 0.9844, 0.6221], ["Sc", 0.1603, 0.6064, 0.7517], ["O", 0.4715, 0.5128, 0.8737], ["O", 0.307, 0.5121, 0.0755], ["O", 0.3139, 0.6222, 0.6488], ["O", 0.1918, 0.1882, 0.6559], ["Al", 0.1801, 0.8912, 0.1156], ["N", 0.9461, 0.7465, 0.8479], ["Al", 0.0234, 0.6688, 0.9936], ["O", 0.3972, 0.2987, 0.7497], ["N", 0.2916, 0.2301, 0.9757], ["Sc", 0.1562, 0.4701, 0.2014], ["Al", 0.7693, 0.7053, 0.3622], ["O", 0.9732, 0.0189, 0.3165], ["Al", 0.997, 0.7191, 0.2174], ["N", 0.5224, 0.4801, 0.6142], ["Al", 0.2846, 0.6605, 0.0341], ["N", 0.1066, 0.1949, 0.4034], ["N", 0.0166, 0.8287, 0.0846], ["N", 0.6187, 0.6605, 0.4056], ["Sc", 0.518, 0.8285, 0.4604], ["O", 0.3306, 0.8374, 0.4978], ["N", 0.3354, 0.0551, 0.7987], ["Sc", 0.4653, 0.6794, 0.7792], ["O", 0.3821, 0.1499, 0.4705], ["Sc", 0.5901, 0.3953, 0.2308], ["N", 0.0459, 0.4727, 0.3689], ["O", 0.2775, 0.9247, 0.9925], ["O", 0.6095, 0.2122, 0.5473], ["Al", 0.3514, 0.2873, 0.3994], ["O", 0.245, 0.9383, 0.264], ["O", 0.8484, 0.9829, 0.9695], ["O", 0.776, 0.0485, 0.4819], ["N", 0.1587, 0.4249, 0.762], ["O", 0.3566, 0.598, 0.3518], ["Al", 0.4639, 0.4928, 0.0373], ["Sc", 0.8543, 0.4339, 0.38], ["O", 0.8064, 0.8515, 0.3666], ["Sc", 0.9137, 0.1181, 0.8386], ["Sc", 0.4588, 0.9595, 0.2239], ["Al", 0.2801, 0.7726, 0.6256], ["Al", 0.1104, 0.3494, 0.4531], ["Sc", 0.9818, 0.8852, 0.4363], ["Al", 0.7282, 0.9864, 0.3424], ["Al", 0.5318, 0.0896, 0.4936], ["Sc", 0.9321, 0.0186, 0.1394], ["O", 0.7389, 0.4222, 0.9852], ["O", 0.8551, 0.2586, 0.3871], ["O", 0.3814, 0.1193, 0.1929], ["O", 0.7538, 0.0362, 0.1908], ["Al", 0.5026, 0.647, 0.2871], ["O", 0.7359, 0.4048, 0.5184], ["N", 0.5672, 0.9898, 0.3718], ["Al", 0.4074, 0.1799, 0.8634], ["Al", 0.0639, 0.1465, 0.5725], ["O", 0.8996, 0.3757, 0.7987], ["O", 0.5526, 0.1569, 0.9266], ["O", 0.7667, 0.4265, 0.2263], ["N", 0.0621, 0.738, 0.3712], ["Al", 0.0524, 0.9034, 0.69], ["Al", 0.554, 0.7941, 0.001], ["O", 0.0034, 0.3279, 0.5731], ["Al", 0.9655, 0.1734, 0.3229], ["Al", 0.376, 0.2532, 0.1149], ["N", 0.7761, 0.5982, 0.7482], ["O", 0.1192, 0.0437, 0.1054], ["O", 0.9426, 0.1958, 0.1681], ["O", 0.0355, 0.2144, 0.9226], ["Sc", 0.2772, 0.7699, 0.328], ["O", 0.0688, 0.6068, 0.1384], ["Sc", 0.3734, 0.5206, 0.5084], ["O", 0.6426, 0.3521, 0.8015], ["Al", 0.5847, 0.8992, 0.7102], ["Al", 0.3686, 0.9159, 0.8656], ["N", 0.2661, 0.3771, 0.5108], ["Sc", 0.7971, 0.2214, 0.5497], ["Sc", 0.3037, 0.0483, 0.617], ["O", 0.715, 0.9734, 0.7338], ["O", 0.3363, 0.8083, 0.7635], ["Al", 0.9073, 0.7009, 0.6878], ["O", 0.5259, 0.871, 0.8595], ["Al", 0.8051, 0.6739, 0.8898], ["Al", 0.0071, 0.4195, 0.6957], ["O", 0.7747, 0.1997, 0.9709], ["Al", 0.0134, 0.6069, 0.4566], ["N", 0.5148, 0.3368, 0.0758], ["Al", 0.9649, 0.8818, 0.9291], ["O", 0.0119, 0.5779, 0.6317], ["O", 0.8887, 0.5849, 0.9932], ["N", 0.5565, 0.5567, 0.1604], ["O", 0.2892, 0.3118, 0.2496], ["Al", 0.5029, 0.4115, 0.7607], ["O", 0.1698, 0.6495, 0.9241], ["O", 0.1313, 0.7698, 0.6662], ["Al", 0.586, 0.3614, 0.5233], ["O", 0.5667, 0.9212, 0.0813], ["O", 0.4944, 0.3637, 0.3908], ["O", 0.1213, 0.9915, 0.5713], ["N", 0.9134, 0.849, 0.6111], ["Sc", 0.2086, 0.1057, 0.2545], ["O", 0.2421, 0.7501, 0.1496], ["N", 0.4528, 0.7963, 0.2851], ["Al", 0.638, 0.2898, 0.9569], ["O", 0.4261, 0.7074, 0.9779], ["O", 0.6845, 0.71, 0.9844], ["Al", 0.7668, 0.45, 0.824], ["O", 0.8511, 0.6143, 0.468], ["Sc", 0.665, 0.6022, 0.5811], ["O", 0.8439, 0.6664, 0.2274], ["Sc", 0.6827, 0.0437, 0.0188], ["O", 0.494, 0.9857, 0.6085], ["Sc", 0.7479, 0.5677, 0.1103], ["Sc", 0.906, 0.3107, 0.0401], ["N", 0.9154, 0.1175, 0.652], ["O", 0.0651, 0.3876, 0.0801], ["N", 0.5703, 0.7511, 0.6453], ["N", 0.0491, 0.982, 0.8334]]}, "run_times": ["r²SCAN and HSE06 on the channel in our DFT code, 2 runs (3 to 12 atoms): 24 to 45 s each on 16 vCPUs (AMD EPYC, Intel Xeon).", "melt and quench of the film with PET-MAD, 16 runs (150 atoms): 1,250 to 2,654 s each on 4 vCPUs (AMD EPYC, Intel Xeon).", "relaxation of the sheet on the film with PET-MAD and D3, 16 runs (186 atoms): 527 to 788 s each on 4 vCPUs (AMD EPYC).", "r²SCAN+rVV10 relaxation of the stack in our DFT code, 16 runs (186 atoms): 102 to 157 s each on 16 vCPUs (AMD EPYC).", "melt, quench and vibrations of the glass with PET-MAD, on its energy's gradient, 6 runs (120 atoms): 4,163 to 4,284 s each on 4 vCPUs (AMD EPYC).", "r²SCAN relaxation of the glass in our DFT code, 6 runs (120 atoms): 93 to 362 s each on 16 vCPUs (AMD EPYC, Intel Xeon).", "levels of the glass in our DFT code, once with HSE06 and twice with dielectric-dependent PBE0, 6 runs (120 atoms): 163 to 599 s each on 16 vCPUs (AMD EPYC, Intel Xeon)."]}